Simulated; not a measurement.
{"formula": "KRaBiTeO6", "space_group": "P4/nmm", "property": "relaxed structure and formation energy", "method": {"name": "r²SCAN", "program": "dft", "known_error": "On oxides and halides in our tests, it missed measured formation enthalpies by 0.07 eV per atom and volumes by 1% on average."}, "notes": ["A learned potential took the relaxation's first steps, and DFT finished it. No distortion of lower symmetry was looked for, except any that an order of spins or orbitals brings, so the crystal may be unstable against one.", "The values with spin–orbit coupling rest on a further run, with no atom moved. All the others leave it out. In our tests on four compounds of Pb, formation energies lay 0.12 eV per atom below measured enthalpies on average without the coupling, and 0.03 below with it.", "The hull is built from a list of measured and predicted phases of these elements, in the same method. Most of those were relaxed by a learned potential and then loosely by DFT, which in a few left the potential's cell as it was.", "Without spin–orbit coupling, which lowers free atoms of Tl, Pb, Bi and Po, the cohesive energy is too high.", "A label such as O1 counts that element's sites, in the structure's order.", "Nearly all the compounds of Ra from which the hull is built are copies of like elements' compounds, so a missing competing phase is likelier than usual.", "Radium has no stable isotope, so this crystal is radioactive.", "With spin–orbit coupling a gap in r²SCAN is usually too narrow, so it needn't be nearer the real one than the gap without."], "values": {"formation_energy_eV_per_atom": -1.791, "energy_above_hull_meV_per_atom": 0, "cohesive_energy_eV_per_atom": 4.18, "band_gap_eV": 2.04, "gap_is_direct": false, "least_direct_gap_eV": 2.91, "density_g_per_cm3": 7.46, "volume_Å3_per_atom": 15.53, "magnetic_order": "none", "formation_energy_with_spin_orbit_eV_per_atom": -1.728, "band_gap_with_spin_orbit_eV": 1.81, "least_direct_gap_with_spin_orbit_eV": 2.41, "dimensions_of_bonding": 3, "is_polar": false, "nearest_neighbours_Å": {"Te–O": 1.93, "Bi–O": 2.18, "Ra–O": 3.0, "K–O": 3.01}, "neighbours": {"K": "12 O (4 at 3.01 and 8 at 3.05 Å) [KO₁₂ cuboctahedron]", "Ra": "12 O (8 at 3.00 and 4 at 3.01 Å) [RaO₁₂ cuboctahedron]", "Bi": "6 O (1 at 2.18, 4 at 2.32 and 1 at 2.52 Å) [BiO₆ octahedron, uneven bonds, angles 85 to 95°]", "Te": "6 O (1 at 1.93, 4 at 1.94 and 1 at 1.95 Å) [TeO₆ octahedron]", "O1": "1 Te at 1.95 Å, 1 Bi at 2.52 Å (Te–O–Bi 180°) and 4 Ra at 3.01 Å", "O2": "1 Te at 1.93 Å, 1 Bi at 2.18 Å (Te–O–Bi 180°) and 4 K at 3.01 Å", "O3": "1 Te at 1.94 Å, 1 Bi at 2.32 Å (Te–O–Bi 174°), 2 Ra at 3.00 Å and 2 K at 3.05 Å"}, "shortest_distances_of_other_pairs_Å": {"K–Bi": 3.6, "Ra–Bi": 3.8}, "lowest_mixture_of_other_formulas": [{"formula": "K2Ra2Te2O9", "space_group": "P6_3/mmc", "share_of_atoms": 0.75, "formation_energy_eV_per_atom": -1.938, "structure_is_by_analogy": true}, {"formula": "Bi2O3", "space_group": "P2_1/c", "share_of_atoms": 0.25, "formation_energy_eV_per_atom": -1.284, "structure_is_from": "the Materials Project"}], "energy_above_that_mixture_meV_per_atom": -16}, "structure": {"origin_choice": 2, "cell": {"a": 6.015, "c": 8.588}, "sites": [["K", "2a", 0.75, 0.25, 0], ["Ra", "2b", 0.75, 0.25, 0.5], ["Bi", "2c", 0.25, 0.25, 0.2295], ["Te", "2c", 0.25, 0.25, 0.7509], ["O", "2c", 0.25, 0.25, 0.5234], ["O", "2c", 0.25, 0.25, 0.9756], ["O", "8j", 0.0216, 0.0216, 0.7462]], "relaxed_in": "r²SCAN", "before_relaxation": {"source": "a guess, made by putting other elements into another crystal's structure, with its cell estimated from like compounds, by learned potentials and a fit to DFT's volumes", "space_group": "P2_1/m", "cell": {"a": 6.058, "b": 6.039, "c": 8.626, "beta": 90.02}, "sites": [["K", "2e", 0.2497, 0.25, 0.0001], ["Ra", "2e", 0.2505, 0.25, 0.4996], ["Bi", "2e", 0.7486, 0.25, 0.2241], ["Te", "2e", 0.7519, 0.25, 0.7493], ["O", "2e", 0.7298, 0.25, 0.5222], ["O", "2e", 0.7813, 0.25, 0.9731], ["O", "4f", 0.0192, 0.5211, 0.2665], ["O", "4f", 0.4753, 0.5209, 0.2424]]}}, "notes_on_the_results": {"notes": ["The crystal's relaxation began in space group P2_1/m with 20 atoms in the primitive cell, and ended within 0.03 Å of the higher symmetry of space group P4/nmm.", "Through its 12 O, Ra shares faces with 4 Ra, 4 Bi and 4 Te, and corners with 4 Ra. Through its 6 O, Bi shares faces with 4 Ra, and corners with 6 Te. Through its 6 O, Te shares faces with 4 Ra, and corners with 6 Bi. That count leaves out K.", "The formation energy is relative to bcc K, bcc Ra, rhombohedral Bi, trigonal Te and O₂ molecules.", "Another structure of this formula, one built by analogy with a form of KBaBiTeO₆, in space group P2_1/m, is level with the crystal, and has nearly the same volume.", "No moments survive from a start with parallel spins.", "The band gap is indirect, from M to a point near k = (0.47, 0, 0.5). The least direct gap lies at a point near k = (0.47, 0, 0.5). Here k is in the reciprocal axes of the conventional cell.", "Without spin–orbit coupling, a wide gap in r²SCAN of an oxide of Bi is typically within about 10% of the measured edge of absorption."]}, "run_times": {"relaxation_and_ground_state": ["The learned potential PET-MAD, first guess at the structure, which DFT may not use (20 atoms): 15 s on 4 vCPUs (AMD EPYC).", "r²SCAN single point, 2 runs (20 atoms): 26 s (24 k-points) and 1.7 min (36 k-points, spin-polarised) on 4 vCPUs (Intel Xeon).", "r²SCAN relaxation, 3 runs (20 atoms): from 14 s (108 k-points, 2 steps) to 66 s (36 k-points, 11 steps) on 16 vCPUs, summing to 1.9 min.", "r²SCAN single point with band energies, 4 runs (20 atoms, 36 k-points): from 5 s (bands at 25 k-points) to 32 s (bands at 96 k-points) on 16 vCPUs, summing to 61 s.", "r²SCAN+SOC single point with band energies, 2 runs (20 atoms, 24 k-points): 2.0 min (bands at 14 k-points) and 9.8 min (with a search for the band edges over many further k-points) on 16 vCPUs.", "Together these used 4.1 vCPU-hours."]}}